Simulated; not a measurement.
{"formula": "RbNaS", "space_group": "P4/nmm", "property": "point defect", "of": {"defect": "P on S's site"}, "method": {"name": "r²SCAN+rVV10 supercell at one k-point, searched from several starting structures in PBEsol, corrected for its size, and set against HSE06's band edges", "program": "VASP 6.6.1, with our DFT code for the band edges and the permittivity, and pydefect 0.10.1 for the correction", "known_error": "Twenty-four acceptors' levels were 0.26 eV from measured ones on average, and mostly too deep; formation energies were 0.5 eV off for Schottky and Frenkel pairs, nearly all in halides, and a like calculation of neutral oxygen vacancies was 0.8 eV off."}, "notes": ["Charges from +3 to −1 were calculated, in a supercell of 48 atoms whose images lie 12.0 Å apart. There, at one mean-value k-point, away from Γ, VASP relaxed 20 defect structures with PBEsol, and then, with r²SCAN+rVV10, the best at each charge that the defect held. A relaxation stops, often at its first step in the second functional, once it is predicted to gain under 4 meV more in the first or 8 meV in the second, and that gain is counted. One that runs out of steps may have up to 50 meV left. The size correction (after Kumagai and Oba) uses a static permittivity of 6.9 to 7.6 by axis.", "The remaining notes are on the crystal's structure and ground state.", "The gap in r²SCAN+rVV10 is typically 20 to 30% too narrow, by our tests."], "caution": "Some of these results are doubtful; see the notes after them.", "structure": {"origin_choice": 2, "cell": {"a": 4.664, "c": 7.508}, "sites": [["Rb", "2c", 0.25, 0.25, 0.3509], ["Na", "2a", 0.75, 0.25, 0], ["S", "2c", 0.25, 0.25, 0.7943]], "relaxed_in": "r²SCAN+rVV10", "starting_structure": "a measured one from the Crystallography Open Database"}, "values": {"host_band_gap_eV": 3.46, "stable_charges": [2, 1, 0, -1], "transition_levels": [{"charges": "+2/+1", "above_valence_band_eV": 0.04, "below_conduction_band_eV": 3.42}, {"charges": "+1/0", "above_valence_band_eV": 0.63, "below_conduction_band_eV": 2.84}, {"charges": "0/-1", "above_valence_band_eV": 2.03, "below_conduction_band_eV": 1.43}], "formation_energy_with_fermi_level_at_valence_band_top_eV": {"+3": 1.07, "+2": 0.24, "+1": 0.28, "0": 0.91, "-1": 2.94}, "formation_energy_with_fermi_level_in_mid_gap_eV": 0.91, "growth_for_these_energies": {"favours_the_defect": "most", "chemical_potentials_from_elements_at_0_K_eV": {"P": -1.08, "S": -3.56}, "in_equilibrium_with": ["solid Na₃P from the Materials Project", "solid Rb₅P₄ (structure by analogy)", "solid Rb₂NaP from Alexandria"]}, "unpaired_electrons": {"+2": 1, "+1": 2, "0": 1, "-1": 0}, "capture_of_a_carrier": {"charge_before": -1, "captures": "hole", "zero_phonon_line_eV": 2.03, "relaxation_energy_eV": 0.57, "mean_phonon_energy_meV": 23, "huang_rhys_factor": 25.1, "classical_barrier_to_nonradiative_capture_eV": 0.93, "emission_peak_if_radiative_eV": 1.46, "emission_width_at_300_K_eV": 0.42}}, "ground_state": {"method": "r²SCAN+rVV10", "program": "our DFT code", "energy_above_hull_meV_per_atom": 0, "magnetic_order": "none"}, "notes_on_the_results": {"notes": ["Aligned by the mean electrostatic potential, HSE06's valence-band top lies 0.41 eV below r²SCAN+rVV10's, and its conduction-band bottom 0.08 eV above r²SCAN+rVV10's, whose gap is 2.98 eV with the supercell's settings. Unless it is said below, a deep level stays put while those edges move, so its depth changes by that edge's shift.", "At a charge of −1, it has 4 Na at 2.81 Å and 5 Rb at 3.29 to 3.42 Å, where S had 4 Na at 2.80 Å and 5 Rb at 3.33 to 3.47 Å. At a charge of 0, with one unpaired electron and 72% of the atoms' spin on one P, it has 4 Na at 2.89 Å and 5 Rb at 3.40 to 3.51 Å, where S had 4 Na at 2.80 Å and 5 Rb at 3.33 to 3.47 Å. At a charge of +1, with two unpaired electrons and 71% of the atoms' spin on one P, it has 4 Na at 2.93 Å and 5 Rb at 3.51 to 3.64 Å, where S had 4 Na at 2.80 Å and 5 Rb at 3.33 to 3.47 Å. At a charge of +2, with one unpaired electron and 65% of the atoms' spin on one P, it has 1 S at 2.17 Å, 2 Na at 2.67 Å and 1 Rb at 3.38 Å, where S had 4 Na at 2.80 Å and 5 Rb at 3.33 to 3.47 Å (of which 4 Rb are now 4.02 to 4.53 Å away and 2 Na are now 3.07 Å away), and lies 1.1 Å off the site, and one S atom has moved 1.3 Å towards the defect's site.", "At a charge of −1 the defect can capture a hole from the valence-band top, which frees 2.03 eV. The atoms then move, by 2.2 amu^½ Å in mass-weighted distance, and give 0.57 eV to phonons, so the emission peaks at 1.46 eV. Of that relaxation, 0.30 eV is the correction for the cell's size, mostly for the ions' polarisation beyond it. The motion and its forces are only those within the cell. By the forces that set off that motion, the phonons' mean energy is 23 meV, and so the Huang–Rhys factor is 25. That makes the band 0.27 eV wide at half its height in the cold, and 0.42 eV at 300 K. The two states' parabolas cross 0.93 eV up, which is the classical barrier to capture without light. Any error in HSE06's gap passes into these energies. Stiff modes rule the phonons' mean energy, so the Huang–Rhys factor is a lower bound. The hole is taken from its band's edge, though by this method it first traps itself in this crystal, by 0.19 eV, which would lower the zero-phonon line by as much. In our tests in GaN, this method's emission peaks were 0.15 to 0.9 eV too low.", "That near the valence-band top, and at so high a charge, (+2/+1) may not lie in the gap at all, given the error of the correction for the cell's size.", "With the Fermi level less than 0.52 eV below the conduction-band bottom its energy is below zero, so it would form until it had pushed the Fermi level back.", "At a charge of +3, where it isn't stable, the last carriers may be the band's own, which only so small a cell holds near the defect. The size correction reaches 2.2 eV, so the energy at a charge of +3 is less sure. The level (+2/+1) lies inside r²SCAN's own valence band, and would leave the gap if it moved with that edge to HSE06's. By this method, the last hole at a charge of +2 is bound hardly more deeply, if at all, than one that traps itself in the perfect crystal, which gains 0.19 eV with its self-interaction avoided. So it may belong or pass to the host, and that charge may not be stable. Each charge's spin was chosen at a k-point that splits degenerate levels, and in PBEsol unless another came close there, so a higher one may be the true one. Only the nearest neighbours are listed, so longer bonds may be left out. HSE06 often makes so wide a gap too narrow, by a few tenths of an eV or, in the widest, by over 2 eV, so levels may lie further from one edge or both than is given, and one just inside the true gap may be missed. The edges' error also passes into the formation energies of charged states, and of those with a shallow or localised carrier.", "The remaining notes are on the crystal's structure and ground state.", "Learned potentials relaxed some other structures of this formula and put them higher, and DFT didn't calculate them, so one may still be lower."]}, "run_times": {"this_property": ["Our DFT code, r²SCAN single point, 2 runs (6 atoms): 6 s (75 k-points) and 9 s (256 k-points) on 4 vCPUs (AMD EPYC).", "Our DFT code, r²SCAN single point with band energies, 3 runs (6 atoms, 75 k-points): from 4 s (bands at 5 k-points) to 10 s (bands at 63 k-points) on 4 vCPUs (AMD EPYC), summing to 22 s.", "Our DFT code, HSE06 single point (6 atoms, 32 k-points): 8 s on 16 vCPUs (Intel Xeon).", "Our DFT code, r²SCAN single point with band energies (6 atoms, 128 k-points, bands at 4 k-points): 5 s on 4 vCPUs (Intel Xeon).", "Our DFT code, r²SCAN DFPT Γ-point phonons, permittivity and Born charges with their ground state (6 atoms, 75 k-points, further k-points of its own for the field's response): 22 s on 4 vCPUs (Intel Xeon).", "pydefect, finite-size charge corrections, 22 runs: 2 to 3 s each on 4 vCPUs (AMD EPYC), summing to 50 s.", "Its runs, timed or not, include those on the perfect crystal, and any on an element, but not those behind its hull of competing phases."]}}